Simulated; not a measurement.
{"subject": "A step of wet etching: the Si–H bond of Si(OSiH₃)(SiH₃)₂–H, attacked in water by H₂O₂ with NH₃, as an oxidant, with 3 further water molecules", "context": "The cluster is a free molecule that stands for one site of silicon's native oxide, with no lattice to hold it. The etchant is met in the SC-1 clean. Clusters and etchants are crossed systematically, so this needn't be a workable etch, and one step's rate isn't a film's etch rate.", "cluster_smiles": "[SiH3]O[Si:1]([SiH3])([SiH3])[H:2]", "etchant_smiles": "[OH:3][OH:4].N", "numbered_atoms": "1 is the centre, 2 leaves it, and 3 or an atom like it attacks, and parts from 4. Protons on N, O, S and halogens are free to move, so the names are of the starting forms.", "total_charge": 0, "method": {"search": "A learned potential (OrbMol-v2), with a correction for the solvent that we fitted to DFT, searched at random for the complexes, intermediates and saddles, with protons passing directly or by way of the other molecules. It kept only paths on which the named etchant breaks the named bond, though a water may bind the centre too, and which leave the cluster's other bonds whole. So an attack by another of the molecules, on another bond or on a capping group may be faster. Most of that search ran on a quicker network that we taught to copy the potential, which then refined the lowest. All structures are closed shells, so no path by way of radicals, or of the solid's own electrons and holes, was searched.", "structures_and_vibrations": "B3LYP-D4 in PySCF, in a C-PCM continuum of water with SMD's radii (but at least 2 Å for metals), then converged the lowest candidates, followed each saddle downhill to both its ends by relaxations in short steps, and gave the vibrations, by differences of its forces. Its basis is def2-SVP on H to F, and def2-TZVP on heavier atoms without the main groups' f functions, with diffuse functions on N, chalcogens and halogens. Every structure, vibration and energy here is from DFT or beyond. ", "energies": "Final energies are single points by PySCF, in the def2-TZVPD basis with density fitting, in SMD's continuum of water at 25 °C, with SMD18's radii for Br and I and at least 2 Å for each metal. Elements past Kr have def2's scalar-relativistic core potentials, and there is no other relativity, no spin–orbit coupling and no counterpoise correction. The second continuum is C-PCM, with 1.2 times the van der Waals radii (1.32 Å for H, and at least 2.4 Å for metals) and no surface tensions. The values in a vacuum are on the same structures. There most ions with two or more negative charges don't bind their last electrons, which only the basis holds in. CCSD(T) is a composite estimate of its basis limit in a vacuum, with ωB97M-V's solvation energy added: Hartree–Fock in quadruple zeta, MP2's correlation extrapolated from triple and quadruple zeta (both by PySCF), and Psi4's DLPNO-CCSD(T) less its local MP2 in triple zeta, with its normal cut-offs, but for a tight one on pairs and looser ones on triples. The bases are jun-cc-pV(n+d)Z for H, B to F and Al to Cl, cc-pwCVnZ for the d block, and aug-cc-pwCVnZ less its highest diffuse shell for the heavier p block, with core potentials from Cu on. The d block's outer cores and the heavier p block's d shells are correlated, and other cores are frozen. On 14 small reactions of ours, the local approximation was 0.014 eV (0.6% of their mean size) from canonical CCSD(T) on average, and at most 0.04 eV (3%), and bound every complex a little too weakly.", "charges_and_bond_orders": "Charges, Wiberg's bond orders (both in intrinsic atomic orbitals) and frontier levels are ωB97M-V's in SMD. Atoms are numbered by their lines in that point's own structure, and angles are in degrees.", "free_energies": "A free energy adds to each method's energy the zero-point and thermal terms of a rigid rotor and harmonic oscillator, with Grimme's free-rotor entropy for soft modes, at 1 mol/L. Each state is the lowest arrangement that was found for it, with no symmetry number or entropy of conformers, so values are for one bond. Changes of conformer and of hydrogen bonds, the moves of protons away from an intermediate's centre or within the reactants' and products' complexes, and a metal's uptake of water are all taken to be fast.", "barriers_and_rates": "The barrier is the largest rise in free energy along the path, from the separate reactants, their complex, or any intermediate that is reached before that rise's top. B3LYP-D4, with estimated thermal terms, judges which minima off the path are so reached. But where such a minimum seemed deep enough to raise the barrier, and its way in lay within about 30 kJ/mol of that top, ωB97M-V at 25 °C settles it for all methods. Every method's barrier is along the path that is lowest by ωB97M-V, which needn't be its own lowest. Rates are Eyring's, with no tunnelling or recrossing. The continuum is that of pure water at 25 °C at every temperature, which is a rough stand-in for a hot or concentrated bath, and its own entropy is counted in the energy. Bringing molecules together costs a gas's entropy here, so a barrier from the separate reactants probably grows too fast with temperature, by roughly 15 kJ/mol in 100 K, and these rates give no reliable activation energy."}, "known_errors": "These calculations missed their check against measurements, in every method. On 31 measured rates of molecules in water, ωB97M-V's barriers are 13 kJ/mol (17%) off on average, which is over a hundredfold in rate. It orders 49 of 53 clearly different pairs of molecules' rates rightly, but its differences are about as far off as the measured ones are large. Against 19 etch rates of Si, Ge and their compounds, each taken as one site's barrier, it's 27 kJ/mol (30%) off, and orders only 16 of 21 clear pairs rightly, so it doesn't predict selectivities. Its 22 activation energies are 30 kJ/mol (51%) too low on average. No molecule tested an oxidation, fluoride's attack on Si, or any bond of Si or Ge but Si–O, and nothing tested HfO₂, ZrO₂, a low-k film or any III–V compound but AlN. For Si–Si and Si–H bonds, ωB97M-V's barriers are 4 kJ/mol (5%) off on average against five etch rates of silicon, in baths with no oxidant. In our oxidations by peroxides, ωB97M-V is on average 14 kJ/mol (about 12% of the barrier) above CCSD(T) at 100 highest saddles whose O–O is over 1.7 Å, by up to 49, but on average level with it at 292 shorter ones. So a barrier with a long O–O is probably too high, and its choice between two mechanisms with unlike O–O lengths is unreliable. The products' complex is the lowest oxidised form that was found, which may lie further steps beyond the last saddle. In our own tests, three new searches in place of the one, with an earlier and less thorough way of following them up, moved 102 barriers by 4 kJ/mol (6%) on average, 13 of them by over 10, and by at most 26. Converging and vibrating the structures again in a triple-zeta basis on every atom moved 21 smaller cases' barriers by 1.2 kJ/mol (1.4%) on average, and by at most 4. The forces leave out the grid's response. Adding it, on a finer grid, moved 34 structures' free energies by 0.3 kJ/mol on average (0.4% of a typical barrier), and by at most 3.", "separate_reactants": {"about": "The zero of every level is the cluster alone at 1 mol/L, and the etchant together with its waters at 1 mol/L, each in the continuum. That leaves out the coming together of NH₃ and H₂O₂ from a dilute bath, whose free energy is +3 kJ/mol by ωB97M-V at 1 mol/L, from three waters round each.", "cluster": {"centre": "Si3", "centre's_charge": 0.69, "centre's_neighbours": [{"atoms": "Si3–H9", "group": "H, which leaves", "length_ang": 1.487, "bond_order": 0.92, "charge": -0.14}, {"atoms": "Si3–O2", "group": "O(Si)", "length_ang": 1.66, "bond_order": 0.72, "charge": -1.01, "hydrogen_bonds_accepted": 0, "angle_from_the_leaving_atom": 107}, {"atoms": "Si3–Si4", "group": "SiH₃", "length_ang": 2.354, "bond_order": 0.96, "charge": 0.35, "angle_from_the_leaving_atom": 109}, {"atoms": "Si3–Si5", "group": "SiH₃", "length_ang": 2.353, "bond_order": 0.96, "charge": 0.36, "angle_from_the_leaving_atom": 110}], "highest_filled_eV": -9.36, "lowest_empty_eV": 0.817}, "etchant_with_its_waters": {"molecules": "H₂O₂ + NH₃ + 3 H₂O", "highest_filled_eV": -10.094}}, "mechanism": "oxidation in several steps", "lowest_path_found": [{"point": "the reactants' complex", "molecules": "Si₄H₁₀O + H₂O₂ + NH₃ + 3 H₂O", "free_energy_at_25_C_kJ_per_mol": {"ωB97M-V": 29.9, "PBE0-D3(BJ)": 26.5, "r²SCAN-D4": 29.2, "LC-ωPBE-D3(BJ)": 28.0, "ωB97M-V in C-PCM": 38.9}, "energy_without_thermal_terms_by_ωB97M-V_kJ_per_mol": -28.9, "centre": "Si3", "centre's_charge": 0.65, "centre's_neighbours": [{"atoms": "Si3–H6", "group": "H, which leaves", "length_ang": 1.483, "bond_order": 0.92, "charge": -0.13}, {"atoms": "Si3–O2", "group": "O(Si)", "length_ang": 1.675, "bond_order": 0.7, "charge": -0.99, "hydrogen_bonds_accepted": 1, "angle_from_the_leaving_atom": 106}, {"atoms": "Si3–Si4", "group": "SiH₃", "length_ang": 2.354, "bond_order": 0.97, "charge": 0.36, "angle_from_the_leaving_atom": 109}, {"atoms": "Si3–Si5", "group": "SiH₃", "length_ang": 2.351, "bond_order": 0.97, "charge": 0.37, "angle_from_the_leaving_atom": 110}]}, {"point": "saddle 1", "what": "Between the two ends of its descents, Si3–O7 forms and H22 moves from O7 to N9.", "unstable_mode_per_cm": "728i", "that_mode_mostly_changes": ["N9–H22", "O7–H22"], "free_energy_at_25_C_kJ_per_mol": {"ωB97M-V": 33.1, "PBE0-D3(BJ)": 34.8, "r²SCAN-D4": 27.8, "LC-ωPBE-D3(BJ)": 34.8, "ωB97M-V in C-PCM": 37.9}, "energy_without_thermal_terms_by_ωB97M-V_kJ_per_mol": -18.2, "centre": "Si3", "centre's_charge": 0.67, "centre's_neighbours": [{"atoms": "Si3–H6", "group": "H, which leaves", "length_ang": 1.483, "bond_order": 0.92, "charge": -0.14}, {"atoms": "Si3–O2", "group": "O(Si)", "length_ang": 1.69, "bond_order": 0.65, "charge": -1.02, "hydrogen_bonds_accepted": 0, "angle_from_the_leaving_atom": 102}, {"atoms": "Si3–Si4", "group": "SiH₃", "length_ang": 2.347, "bond_order": 0.96, "charge": 0.36, "angle_from_the_leaving_atom": 113}, {"atoms": "Si3–Si5", "group": "SiH₃", "length_ang": 2.347, "bond_order": 0.96, "charge": 0.36, "angle_from_the_leaving_atom": 113}, {"atoms": "Si3–O7", "group": "OH(O)", "length_ang": 2.579, "bond_order": 0.11, "charge": -0.46, "hydrogen_bonds_accepted": 1, "angle_from_the_leaving_atom": 70}], "other_changing_bonds": [{"atoms": "O7–H22", "length_ang": 1.198, "bond_order": 0.43}, {"atoms": "N9–H22", "length_ang": 1.303, "bond_order": 0.43}]}, {"point": "intermediate 1", "what": "an adduct", "molecules": "Si₄H₁₁O₃⁻ + NH₄⁺ + 3 H₂O", "free_energy_at_25_C_kJ_per_mol": {"ωB97M-V": 25.9, "PBE0-D3(BJ)": 31.3, "r²SCAN-D4": 23.0, "LC-ωPBE-D3(BJ)": 32.0, "ωB97M-V in C-PCM": 31.5}, "energy_without_thermal_terms_by_ωB97M-V_kJ_per_mol": -45.4, "centre": "Si3", "centre's_charge": 0.72, "centre's_neighbours": [{"atoms": "Si3–H6", "group": "H, which leaves", "length_ang": 1.495, "bond_order": 0.88, "charge": -0.18}, {"atoms": "Si3–O2", "group": "O(Si)", "length_ang": 1.803, "bond_order": 0.49, "charge": -1.05, "hydrogen_bonds_accepted": 0, "angle_from_the_leaving_atom": 93}, {"atoms": "Si3–Si4", "group": "SiH₃", "length_ang": 2.362, "bond_order": 0.92, "charge": 0.32, "angle_from_the_leaving_atom": 123}, {"atoms": "Si3–Si5", "group": "SiH₃", "length_ang": 2.349, "bond_order": 0.95, "charge": 0.34, "angle_from_the_leaving_atom": 119}, {"atoms": "Si3–O7", "group": "O(O)", "length_ang": 1.913, "bond_order": 0.41, "charge": -0.52, "hydrogen_bonds_accepted": 2, "angle_from_the_leaving_atom": 88}]}, {"point": "saddle 2", "what": "Between the two ends of its descents, H6–O12 forms, Si3–H6 breaks, O7–O8 breaks and H32 moves from O12 to O7.", "unstable_mode_per_cm": "649i", "that_mode_mostly_changes": ["H6–O12", "O7–O8"], "free_energy_at_25_C_kJ_per_mol": {"ωB97M-V": 82.5, "PBE0-D3(BJ)": 65.8, "r²SCAN-D4": 32.1, "LC-ωPBE-D3(BJ)": 102.2, "ωB97M-V in C-PCM": 83.8}, "energy_without_thermal_terms_by_ωB97M-V_kJ_per_mol": 21.0, "centre": "Si3", "centre's_charge": 0.87, "centre's_neighbours": [{"atoms": "Si3–H6", "group": "H, which leaves", "length_ang": 1.629, "bond_order": 0.52, "charge": -0.16}, {"atoms": "Si3–O2", "group": "O(Si)", "length_ang": 1.73, "bond_order": 0.55, "charge": -1.02, "hydrogen_bonds_accepted": 1, "angle_from_the_leaving_atom": 158}, {"atoms": "Si3–Si4", "group": "SiH₃", "length_ang": 2.357, "bond_order": 0.91, "charge": 0.31, "angle_from_the_leaving_atom": 89}, {"atoms": "Si3–Si5", "group": "SiH₃", "length_ang": 2.353, "bond_order": 0.92, "charge": 0.3, "angle_from_the_leaving_atom": 91}, {"atoms": "Si3–O8", "group": "O(O)", "length_ang": 1.712, "bond_order": 0.64, "charge": -0.58, "hydrogen_bonds_accepted": 0, "angle_from_the_leaving_atom": 62}], "other_changing_bonds": [{"atoms": "H6–O12", "length_ang": 4.509, "bond_order": 0}, {"atoms": "O7–O8", "length_ang": 1.701, "bond_order": 0.71}]}, {"point": "the products' complex", "molecules": "Si₄H₉O₂⁻ + NH₄⁺ + 4 H₂O", "free_energy_at_25_C_kJ_per_mol": {"ωB97M-V": -417.1, "PBE0-D3(BJ)": -418.3, "r²SCAN-D4": -420.7, "LC-ωPBE-D3(BJ)": -419.9, "ωB97M-V in C-PCM": -412.7}, "energy_without_thermal_terms_by_ωB97M-V_kJ_per_mol": -482.7, "centre": "Si3", "centre's_charge": 1.08, "centre's_neighbours": [{"atoms": "Si3–H6", "group": "H(O), which leaves", "length_ang": 5.884, "bond_order": 0, "charge": 0.41}, {"atoms": "Si3–O2", "group": "O(Si)", "length_ang": 1.672, "bond_order": 0.68, "charge": -1.01, "hydrogen_bonds_accepted": 0}, {"atoms": "Si3–Si4", "group": "SiH₃", "length_ang": 2.361, "bond_order": 0.9, "charge": 0.29}, {"atoms": "Si3–Si5", "group": "SiH₃", "length_ang": 2.361, "bond_order": 0.9, "charge": 0.29}, {"atoms": "Si3–O8", "group": "O", "length_ang": 1.608, "bond_order": 0.91, "charge": -1.02, "hydrogen_bonds_accepted": 3}], "imaginary_modes_counted_as_real_per_cm": ["10i"]}], "barrier": {"at_25_C_kJ_per_mol": {"ωB97M-V": 82.5, "PBE0-D3(BJ)": 65.8, "r²SCAN-D4": 32.1, "LC-ωPBE-D3(BJ)": 102.2, "ωB97M-V in C-PCM": 83.8}, "range_over_the_methods_kJ_per_mol": 70.1, "that_range_as_percent_of_ωB97M-V's_barrier": 85, "by_ωB97M-V_it_runs": "from the separate reactants to saddle 2", "its_parts_by_ωB97M-V_kJ_per_mol": {"energy_in_a_vacuum": 32.2, "the_continuum": -11.2, "zero_point_energy": 3.8, "thermal_enthalpy": -0.5, "minus_T_times_entropy": 58.2}, "the_same_rise_by_the_structures'_B3LYP-D4_kJ_per_mol": 74.5}, "rates": [{"celsius": 25, "barrier_by_ωB97M-V_kJ_per_mol": 82.5, "log10_of_the_rate_per_second_with_1_mol_per_L_of_etchant_with_its_parts_together": {"ωB97M-V": -1.7, "PBE0-D3(BJ)": 1.3, "r²SCAN-D4": 7.2, "LC-ωPBE-D3(BJ)": -5.1, "ωB97M-V in C-PCM": -1.9}}, {"celsius": 80, "barrier_by_ωB97M-V_kJ_per_mol": 93.5, "log10_of_the_rate_per_second_with_1_mol_per_L_of_etchant_with_its_parts_together": {"ωB97M-V": -1.0, "PBE0-D3(BJ)": 1.5, "r²SCAN-D4": 6.5, "LC-ωPBE-D3(BJ)": -3.9, "ωB97M-V in C-PCM": -1.1}}], "net_reaction": {"about": "That bond's reaction with the neutral reagent, between separate molecules in the continuum with no explicit water, each at 1 mol/L but for water, which is pure. The path's own products may differ from these, as by taking up water. Against eight measured equilibria, ωB97M-V's net reactions are 28 kJ/mol (109%) too favourable for the four in which HF replaces a borate's OH, and 6 (47%) off on average for the rest.", "smiles": "OO + [SiH3]O[SiH]([SiH3])[SiH3] >> O + O[Si]([SiH3])([SiH3])O[SiH3]", "free_energy_at_25_C_kJ_per_mol": {"ωB97M-V": -431.1, "PBE0-D3(BJ)": -423.4, "r²SCAN-D4": -426.7, "LC-ωPBE-D3(BJ)": -431.0, "CCSD(T)": -441.8, "ωB97M-V in C-PCM": -428.7}, "energy_without_thermal_terms_by_ωB97M-V_kJ_per_mol": -448.7}, "starts_in_the_search": 7981, "series": ["Si–H, with SiH₃ or OSiH₃ on the centre, in which what changes is the number of OSiH₃ groups on the centre", "Si(OSiH₃)(SiH₃)₂–H with each etchant"], "structures_ang": {"the separate cluster": ["Si -1.988 0.115 1.607", "O -0.361 0.259 1.408", "Si 0.910 0.146 0.347", "Si 0.977 -1.999 -0.621", "Si 0.717 1.803 -1.314", "H -2.421 -1.257 1.243", "H -2.692 1.095 0.742", "H -2.300 0.384 3.029", "H 2.152 0.371 1.133", "H 2.162 -2.101 -1.514", "H 1.068 -3.056 0.421", "H -0.248 -2.240 -1.430", "H 0.690 3.165 -0.717", "H -0.537 1.604 -2.089", "H 1.871 1.711 -2.247"], "the reactants' complex": ["Si -0.510 -1.834 -2.439", "O -0.104 -1.014 -1.055", "Si -0.156 -1.245 0.603", "Si -2.089 -2.446 1.209", "Si 1.796 -2.355 1.297", "H -0.211 0.106 1.213", "O -0.615 3.104 0.216", "O -0.087 3.451 -1.081", "N -2.645 1.528 -0.452", "O 1.361 2.401 1.984", "O 1.437 1.338 -1.681", "O 3.315 1.483 0.310", "H -1.835 -2.473 -2.253", "H -0.557 -0.846 -3.538", "H 0.508 -2.873 -2.724", "H -2.054 -3.822 0.649", "H -2.141 -2.535 2.693", "H -3.316 -1.762 0.722", "H 1.774 -2.522 2.774", "H 1.873 -3.698 0.664", "H 3.011 -1.584 0.920", "H -1.407 2.480 -0.014", "H 0.493 2.665 -1.307", "H -2.393 0.900 -1.218", "H -3.448 2.075 -0.770", "H -2.977 0.939 0.316", "H 1.017 1.666 2.514", "H 0.632 2.614 1.349", "H 0.910 0.540 -1.485", "H 2.162 1.333 -1.007", "H 3.598 0.604 0.603", "H 2.657 1.783 0.988"], "saddle 1": ["Si -2.804 -3.042 -2.451", "O -1.527 -2.512 -1.570", "Si -0.979 -1.163 -0.712", "Si -2.538 -0.773 0.998", "Si -0.785 0.582 -2.270", "H 0.333 -1.624 -0.197", "O 0.156 0.703 0.659", "O -0.367 2.014 0.984", "N 0.993 -0.141 2.859", "O 1.502 3.559 -0.343", "O 3.919 0.224 2.096", "O 2.671 1.042 -0.246", "H -2.350 -3.405 -3.817", "H -3.393 -4.240 -1.804", "H -3.844 -1.985 -2.552", "H -1.965 -1.057 2.341", "H -3.035 0.627 0.992", "H -3.724 -1.662 0.827", "H -1.436 0.186 -3.554", "H -1.445 1.830 -1.809", "H 0.637 0.894 -2.577", "H 0.525 0.292 1.723", "H 0.261 2.619 0.515", "H 0.667 0.416 3.653", "H 0.718 -1.112 3.028", "H 2.021 -0.095 2.827", "H 1.193 3.790 -1.233", "H 2.085 2.777 -0.472", "H 3.560 0.472 1.212", "H 4.394 -0.608 1.947", "H 2.828 0.550 -1.066", "H 1.729 0.842 0.012"], "intermediate 1": ["Si -1.856 -3.585 -1.884", "O -0.500 -2.718 -1.640", "Si -0.256 -1.041 -1.024", "Si 0.730 -1.934 0.929", "Si 1.135 -0.515 -2.843", "H -1.709 -0.702 -1.108", "O 0.013 0.672 -0.215", "O -0.462 1.748 -1.076", "N 2.367 1.743 0.649", "O 1.270 2.470 3.162", "O -1.046 1.317 2.184", "O -2.817 2.295 0.268", "H -2.681 -3.690 -0.646", "H -1.491 -4.961 -2.314", "H -2.722 -2.986 -2.938", "H 1.292 -0.965 1.914", "H -0.261 -2.770 1.669", "H 1.845 -2.847 0.546", "H 2.135 -1.604 -3.052", "H 1.911 0.750 -2.706", "H 0.371 -0.418 -4.122", "H 1.510 1.284 0.231", "H -1.343 1.968 -0.677", "H 2.654 2.546 0.081", "H 3.140 1.071 0.693", "H 2.116 2.058 1.614", "H 1.605 1.960 3.915", "H 0.405 2.050 2.932", "H -1.335 0.526 2.663", "H -0.640 0.985 1.337", "H -3.005 3.243 0.347", "H -2.376 2.049 1.112"], "saddle 2": ["Si -1.527 -0.771 3.380", "O -0.934 -0.552 1.868", "Si 0.467 -0.937 0.929", "Si 0.619 -3.261 1.297", "Si 2.161 0.295 2.001", "H 1.383 -1.109 -0.407", "O -1.609 0.560 -0.436", "O -0.135 -0.284 -0.535", "N 1.498 1.611 -2.105", "O -0.232 0.733 -4.144", "O -0.264 2.894 -0.303", "O -2.353 -0.399 -2.829", "H -2.227 0.465 3.808", "H -2.491 -1.901 3.397", "H -0.435 -1.068 4.342", "H 2.036 -3.714 1.197", "H 0.100 -3.716 2.622", "H -0.151 -4.012 0.261", "H 3.469 -0.414 1.908", "H 2.338 1.620 1.337", "H 1.912 0.572 3.446", "H -1.861 0.245 0.457", "H 2.288 2.156 -2.465", "H 1.842 0.775 -1.620", "H 0.937 2.178 -1.426", "H 0.875 1.309 -2.893", "H -1.035 0.343 -3.713", "H -0.567 1.459 -4.692", "H 0.131 2.959 0.579", "H -0.827 2.075 -0.275", "H -3.217 -0.039 -3.082", "H -2.194 -0.072 -1.905"], "the products' complex": ["Si -0.716 -2.034 2.332", "O 0.576 -1.029 2.177", "Si 1.074 0.294 1.284", "Si 1.129 2.105 2.799", "Si 3.223 -0.252 0.474", "H 0.650 0.054 -4.579", "O -0.089 0.327 -4.014", "O 0.073 0.582 0.060", "N -0.691 -1.314 -1.724", "O -3.454 -1.141 -0.927", "O 0.798 2.015 -2.051", "O -2.498 0.997 0.480", "H -1.899 -1.296 2.840", "H -0.353 -3.099 3.296", "H -1.061 -2.649 1.026", "H 2.035 1.848 3.954", "H 1.605 3.351 2.133", "H -0.228 2.385 3.350", "H 4.193 -0.567 1.561", "H 3.158 -1.439 -0.427", "H 3.794 0.875 -0.318", "H 0.301 0.976 -3.374", "H -0.321 -0.632 -0.998", "H -1.711 -1.426 -1.558", "H -0.516 -0.906 -2.663", "H -0.221 -2.219 -1.638", "H -3.740 -1.810 -0.288", "H -3.188 -0.357 -0.379", "H 0.560 1.500 -1.224", "H 1.761 2.117 -2.015", "H -1.509 0.895 0.330", "H -2.732 1.849 0.083"]}, "run_times": ["search by a learned potential (OrbMol-v2) plus a model of solvation (32 atoms): 767 s on 32 vCPUs (AMD EPYC).", "convergence of saddles, with the descents to their ends, by B3LYP-D4 in C-PCM water, in PySCF, 2 runs (32 atoms): 729 to 1,021 s each on 16 vCPUs (AMD EPYC).", "relaxation of the lowest candidates by B3LYP-D4 in C-PCM water, in PySCF, 3 runs (32 atoms): 478 to 629 s each on 16 vCPUs (AMD EPYC).", "vibrations by B3LYP-D4 in C-PCM water, in PySCF, 5 runs (32 atoms): 690 to 1,055 s each on 32 vCPUs (AMD EPYC, Intel Xeon).", "search by a learned potential (OrbMol-v2) plus a model of solvation, 3 runs (15 to 17 atoms): 137 to 508 s each on 16 vCPUs (AMD EPYC).", "relaxation of the lowest candidates by B3LYP-D4 in C-PCM water, in PySCF, 5 runs (3 to 17 atoms): 17 to 224 s each on 4 vCPUs (AMD EPYC).", "vibrations by B3LYP-D4 in C-PCM water, in PySCF, 3 runs (15 to 17 atoms): 131 to 179 s each on 16 vCPUs (Intel Xeon).", "search by a learned potential (OrbMol-v2) plus a model of solvation, 2 runs (3 to 4 atoms): 10 to 60 s each on 4 vCPUs (AMD EPYC).", "vibrations by B3LYP-D4 in C-PCM water, in PySCF, 2 runs (3 to 4 atoms): 7 to 13 s each on 4 vCPUs (AMD EPYC).", "def2-TZVPD single points in PySCF, in four functionals in SMD water, and in ωB97M-V also in C-PCM and a vacuum, 5 runs (32 atoms): 436 to 991 s each on 8 vCPUs (AMD EPYC, Intel Xeon).", "def2-TZVPD single points in PySCF, in four functionals in SMD water, and in ωB97M-V also in C-PCM and a vacuum, 5 runs (3 to 17 atoms): 18 to 190 s each on 4 vCPUs (AMD EPYC)."]}